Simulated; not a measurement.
{"formula": "La4Ni3O10", "space_group": "P-1", "property": "sound speeds, the Debye temperature, and rough estimates of the thermal conductivity", "method": {"name": "Christoffel's equation for sound, starting from the crystal as relaxed in revPBE", "program": "dft", "run_in": "revPBE", "by_quantity": ["Debye temperature, longitudinal speed of sound, transverse speed of sound: revPBE, from the elastic constants"], "in_general": "The elastic constants, from strained cells in the ground state's own method, give the speeds and the Debye temperature. Cahill's model gives the conductivity of a glass, and Slack's formula a rough one for the crystal, with no scattering calculated and the anharmonicity guessed from Poisson's ratio. In our test on 51 measured crystals, with r²SCAN's elastic constants, Slack's was typically off by a factor of 2.6, either way. The ground state's own program gives the stresses. Our own scripts fit the elastic constants to them, and apply the published formulas.", "caveats": ["The ground state's runs didn't search the filling of the open d or f shell, so a state of lower energy, perhaps with a gap, may have been missed."]}, "caution": "Some of these results are doubtful; see the notes after them.", "values": {"longitudinal_sound_speed_of_a_polycrystal_in_km/s": 5.04, "shear_sound_speed_of_a_polycrystal_in_km/s": 2.67, "Debye_mean_of_the_sound_speeds_in_km/s": 2.96, "highest_sound_speed_in_any_direction_in_km/s": 5.52, "lowest_sound_speed_in_any_direction_in_km/s": 2.23, "acoustic_impedance_of_a_polycrystal_in_MRayl": 34.4, "Debye_temperature_from_the_elastic_constants_in_K": 377, "least_lattice_thermal_conductivity_at_300_K_by_Cahill's_model_in_W/(m_K)": 0.94, "lattice_thermal_conductivity_at_300_K_by_Slack's_formula_in_W/(m_K)": null}, "structure": {"cell": {"a": 5.524, "b": 5.582, "c": 14.33, "alpha": 89.77, "beta": 79.08, "gamma": 88.86}, "sites": [["La", "2i", 0.1018, 0.4965, 0.864], ["La", "2i", 0.1896, 0.4869, 0.6023], ["La", "2i", 0.3072, 0.9874, 0.3982], ["La", "2i", 0.3954, 0.9952, 0.1359], ["Ni", "1a", 0, 0, 0], ["Ni", "1e", 0.5, 0.5, 0], ["Ni", "2i", 0.1467, 0.9978, 0.7221], ["Ni", "2i", 0.3549, 0.497, 0.2778], ["O", "2i", 0.0592, 0.9267, 0.8647], ["O", "2i", 0.0964, 0.7324, 0.2607], ["O", "2i", 0.1095, 0.2356, 0.2958], ["O", "2i", 0.2019, 0.7143, 0.0233], ["O", "2i", 0.2259, 0.0518, 0.5667], ["O", "2i", 0.2687, 0.5517, 0.4334], ["O", "2i", 0.2957, 0.216, 0.9798], ["O", "2i", 0.3929, 0.736, 0.6998], ["O", "2i", 0.4037, 0.2359, 0.736], ["O", "2i", 0.4473, 0.4258, 0.1354]], "relaxed_in": "revPBE", "starting_structure": "a measured one from the Crystallography Open Database"}, "notes_on_the_results": {"notes": ["Sound, from the elastic constants by the DFT code's revPBE: in a polycrystal 5.04 km/s lengthwise and 2.67 in shear, from a bulk modulus of 108 GPa, a shear modulus of 48.5 GPa and a density of 6.83 g/cm³. Its acoustic impedance is 34.4 MRayl.", "The three waves' speeds in km/s are 4.58, 2.76 and 2.74 along a; 5.32, 2.87 and 2.75 along b; 5.01, 2.87 and 2.73 along c. Over all directions they range from 2.23 to 5.52.", "Debye temperature: 377 K, from a mean speed of 2.96 km/s, which is over the single crystal's directions and weights the slowest waves most.", "Cahill's model gives 0.94 W/(m K) at 300 K for the conductivity that its lattice would have as a glass, which is roughly the least that it could have.", "In revPBE it is a metal, whose electrons carry and scatter heat, so Slack's estimate is left out.", "The constants are rough, as the moments change abruptly under strain and a strained cell's electrons converged only loosely.", "A strain moves atoms by up to 0.10 Å, so a constant may depend on the strain's size."], "on_the_method": {"caveats": ["The constants are rough, as the moments change abruptly under strain and a strained cell's electrons converged only loosely."]}}, "run_times": {"this_calculation": ["revPBE relaxation in a fixed cell for the elastic constants, 27 runs (68 atoms, 108 k-points, spin-polarised): from 34 min (8 steps) to 2.3 h (11 steps) on 32 vCPUs, summing to 32 h.", "revPBE relaxation in a fixed cell for the elastic constants, with its SCF unconverged, 6 runs (68 atoms, 108 k-points, spin-polarised): from 22 min to 2.5 h (3 steps) on 32 vCPUs, summing to 6.1 h.", "revPBE single point for the elastic constants (68 atoms, 108 k-points, spin-polarised): 17 min on 32 vCPUs (Intel Xeon).", "Together these used 1237 vCPU-hours."]}}